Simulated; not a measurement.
{"conductor": "OsAl (CsCl type)", "grain_boundary": "asymmetric 52.2° boundary (3 -4 0)/(2 -11 10) (Σ75)", "series": ["Asymmetric high-angle grain boundaries in OsAl (CsCl type)", "The asymmetric 52.2° boundary (3 -4 0)/(2 -11 10) (Σ75) in cubic conductors"], "method_of_the_energies": "Plane-wave PAW DFT in our DFT code, at 0 K, without vibrations or spin–orbit coupling. The periodic cell has 302 atoms, and two boundaries about 15 Å apart, which an inversion makes alike. r²SCAN relaxed its atoms (to 0.015 eV/Å, on a coarser mesh, and without the program's test for saddles) and its third vector. The energies are single points on a mesh of 16 k-points in the whole zone, in a single layer along the normal, with a Gaussian smearing of 0.15 eV extrapolated to none, and with the search for lower electronic states on. Those in PBEsol and RPBE are on r²SCAN's structures, scaled evenly to each method's own bulk volume. The plane waves fade out smoothly around 540 eV in r²SCAN, 450 eV in PBEsol and 450 eV in RPBE. The boundary's energy is the excess over the perfect crystal, on the same k-points in the plane, so that much of their error cancels.", "method_of_the_resistance": "Landauer transmission at zero bias between two semi-infinite perfect crystals, from plane-wave PAW DFT in our DFT code, in r²SCAN, PBEsol, LAK (the meta-GGA of Lebeda, Aschebrock and Kümmel) and PBEsol+SOC (with spin–orbit coupling), all on one structure. The junction's potential comes from a slab of 453 atoms, with about 15 Å or more of each crystal, k-points that span 38 Å or more, a Gaussian smearing of 0.1 eV and no search for lower electronic states. Each crystal's potential comes from a bulk run of its own. The plane waves fade out smoothly around 540 eV in r²SCAN, 330 eV in PBEsol, 570 eV in LAK and 330 eV in PBEsol+SOC. The conductance per area, G, is averaged over the electrons' energies at 300 K, with the atoms at rest, and is summed over 50 inequivalent k-points in r²SCAN, on a fixed mesh of 12×8. With G₁ and G₂ the perfect crystals' ballistic conductances, the specific resistance is 1/G − (1/G₁ + 1/G₂)/2, a formula that takes the arriving electrons' directions to be randomised. 1 fΩ m² is 10⁻¹⁵ Ω m². The junction is one boundary of the periodic cell, cut midway to the next on each side, and not relaxed again. The program's second, refined self-consistent run was left out.", "structure_found_by": "Learned potentials only proposed the structures. 4 independent searches, and one more from their best, made 8,930 trials on the learned NEP89 and PET-MAD-XS, many with annealing, that varied the grains' slide and the boundary's number of atoms, and exchanged unlike atoms, at the crystal's own composition. The learned PET-MAD ranked the best, and another learned potential annealed the lowest again. r²SCAN relaxed 18 candidates, and this is the lowest that ended soundly, as the relaxation's mesh ranked them. No larger repeat was tried, and the search kept the boundary to a layer about 10 Å thick.", "tests": "These tests began from our usual meshes, which have a single layer of k-points along the normal. We tested one randomly drawn high-angle boundary in each of nine conductors, in r²SCAN. Grains about 1.7 times as thick changed the energy by at most 3%. Outside MoSi2, they changed the resistance by 4% in Cu and by under 2% in the rest. In six, 18 Å of each crystal in place of 11, and a finer sum over k-points, each changed the resistance by under 1%. MoSi2's changed by 7% with a longer slab and by 2% with a finer sum. Searches twice as long, from other seeds, changed the energy by at most 1.9% for eight boundaries in elemental metals and eight in compounds, but two of their resistances by 5 and 9%. For one boundary each in CoAl, RhAl, IrAl, NiSi and NiSi2, 22 Å of each crystal in place of 15 changed the resistance by at most 0.4%, though a crystal's potential had strayed by up to 0.5 eV. On 15 ordered grain boundaries in 11 conductors, 25 Å of each crystal in the slab changed the resistance by at most 0.5%. As a second code, SIESTA with TBtrans repeated 21 of our smaller general boundaries and faults in PBEsol, on the same structures and by the same formula. Of those, 9 had guests, and all were drawn at random. Our DFT code's whole resistance differed from SIESTA's by a median 0.9%, and by at most 19%.", "lab_check": "We found no usable measurement of the resistance of a boundary or fault in such a compound. On elemental metals' clean boundaries this method missed its lab check, as in earlier studies, since real polycrystals resisted up to several times as much. These energies haven't been compared with measurements.", "geometry": {"chosen": "At random, from the boundaries with unlike planes on the two sides that fit a small periodic cell, are turned by over 15° and lie over 10° from a symmetric one, leaving out those near Σ3 to Σ11. It stands for a general boundary, but isn't a draw from a real film's.", "lower grain": {"plane": "(3 -4 0)", "along_x": "[0 0 -1]"}, "upper grain": {"plane": "(2 -11 10)", "along_x": "[-1 -2 -2]"}, "disorientation_deg": 52.2, "that_smallest_equivalent_rotation's_axis_from_the_boundary's_normal_deg": 90, "sigma": 75, "largest_strain_of_either_grain_in_the_plane_percent": 0.0, "r²SCAN_lattice_constants_A": [2.998, 2.998, 2.998]}, "doubts": ["Some of these results are doubtful; see the notes after them."], "energy_J_m2": {"r²SCAN": 1.62, "PBEsol": 1.6, "RPBE": 1.42}, "resistance": {"r²SCAN": {"specific_resistance_fOhm_m2": 1.32, "conductance_per_fOhm_m2": 0.4874, "perfect_crystal's_ballistic_conductance_per_fOhm_m2": 1.36, "percent_of_channels_reflected": 64.3, "percent_that_must_reflect_for_want_of_a_channel_at_the_same_wavevector_of_this_cell": 6.0, "change_in_the_resistance_on_every_other_k_point_percent": 0.4}, "PBEsol": {"specific_resistance_fOhm_m2": 1.24, "conductance_per_fOhm_m2": 0.5072, "perfect_crystal's_ballistic_conductance_per_fOhm_m2": {"lower grain": 1.37, "upper grain": 1.38}, "percent_of_channels_reflected": {"lower grain": 62.9, "upper grain": 63.2}, "percent_that_must_reflect_for_want_of_a_channel_at_the_same_wavevector_of_this_cell": {"lower grain": 6.0, "upper grain": 7.0}, "change_in_the_resistance_on_every_other_k_point_percent": 0.3}, "LAK": {"specific_resistance_fOhm_m2": 1.4, "conductance_per_fOhm_m2": 0.4675, "perfect_crystal's_ballistic_conductance_per_fOhm_m2": 1.35, "percent_of_channels_reflected": 65.4, "percent_that_must_reflect_for_want_of_a_channel_at_the_same_wavevector_of_this_cell": 6.0, "change_in_the_resistance_on_every_other_k_point_percent": 0.2}, "PBEsol+SOC": {"specific_resistance_fOhm_m2": 1.33, "conductance_per_fOhm_m2": 0.4678, "perfect_crystal's_ballistic_conductance_per_fOhm_m2": 1.25, "percent_of_channels_reflected": 62.5, "percent_that_must_reflect_for_want_of_a_channel_at_the_same_wavevector_of_this_cell": 6.5, "change_in_the_resistance_on_every_other_k_point_percent": 1.5}}, "its_range_across_methods_as_percent_of_their_mean": 11.7, "resistivity_that_one_such_boundary_across_a_line_every_10_nm_would_add_uOhm_cm": {"r²SCAN": 13.2, "PBEsol": 12.4, "LAK": 14.0, "PBEsol+SOC": 13.3}, "resistance_over_that_of_a_wall_that_scatters_every_electron_at_random": {"r²SCAN": 1.8, "PBEsol": 1.7, "LAK": 1.9, "PBEsol+SOC": 1.7}, "copper_by_the_same_methods": {"of": "the same boundary", "specific_resistance_fOhm_m2": {"r²SCAN": 0.196, "PBEsol": 0.195, "LAK": 0.202}, "this_one's_over_that": {"r²SCAN": 6.7, "PBEsol": 6.4, "LAK": 6.9}}, "another_form_of_this_boundary": {"about": "In r²SCAN, the highest form on which one of the searches ended, as the relaxation's mesh ranked them.", "energy_J_m2": 1.64, "specific_resistance_fOhm_m2": 1.31}, "the_boundary": {"about": "In r²SCAN, against the perfect crystal with as many atoms. An atom is disturbed if its dozen or so nearest neighbours lie, as a root mean square, over 0.26 Å from their places on either side, where one of the wrong element counts as missing.", "repeat's_area_A2": 134.8, "excess_volume_A3_per_A2": 0.38, "disturbed_atoms_per_nm2": 35.6, "thickness_of_their_layer_A": 5.3, "change_in_pairs_within_2.8_A_per_nm2": {"Al–Al": 8.9, "Al–Os": -32.6, "Os–Os": 14.1}, "shortest_distances_A": {"Al–Al": {"here": 2.48, "in_the_bulk": 3.0}, "Al–Os": {"here": 2.41, "in_the_bulk": 2.6}, "Os–Os": {"here": 2.41, "in_the_bulk": 3.0}}, "roomiest_hole's_distance_to_its_atoms_A": {"here": 2.24, "in_the_bulk": 1.68}}, "structure": {"repeat_in_the_plane_A": [[8.9927, 0.0, 0.0], [-2.9976, 14.9879, 0.0]], "lower_crystal": {"fills_the_heights_below_A": -0.15, "vectors_A": [[-2.9976, 0.0, 0.0], [0.0, -14.9879, 0.0], [0.0, -4.1966, 0.5995]], "atoms_A": [["Al", 7.494, 5.396, 0.3], ["Os", 5.995, 7.494, 0.0]]}, "atoms_between_A": [["Os", 5.989, 7.49, -0.004], ["Os", 2.998, 7.494, 0.0], ["Os", 0.006, 7.498, 0.004], ["Al", 1.498, 5.404, 0.352], ["Al", 4.471, 5.403, 0.352], ["Al", 7.489, 5.41, 0.375], ["Os", -0.01, 3.293, 0.591], ["Os", 2.983, 3.296, 0.596], ["Os", 5.983, 3.302, 0.603], ["Al", 7.478, 1.192, 0.831], ["Al", 1.513, 1.193, 0.865], ["Al", 4.485, 1.202, 0.874], ["Os", 5.997, 14.101, 1.242], ["Os", 0.024, 14.099, 1.243], ["Os", 2.995, 14.09, 1.248], ["Al", -1.461, 11.997, 1.493], ["Al", 1.498, 11.984, 1.496], ["Al", 4.505, 11.989, 1.5], ["Os", 6.025, 9.885, 1.722], ["Os", 0.0, 9.864, 1.725], ["Os", 3.0, 9.881, 1.742], ["Al", -1.516, 7.778, 2.112], ["Al", 4.493, 7.803, 2.122], ["Al", 1.509, 7.792, 2.129], ["Os", 5.951, 5.704, 2.441], ["Os", 0.007, 5.712, 2.449], ["Os", 2.984, 5.707, 2.473], ["Al", 4.464, 3.588, 2.682], ["Al", 7.492, 3.611, 2.683], ["Al", 1.477, 3.593, 2.688], ["Os", -0.032, 1.476, 2.926], ["Os", 6.016, 1.487, 2.949], ["Os", 2.995, 1.497, 2.984], ["Al", -1.449, 14.408, 3.372], ["Al", 4.493, 14.385, 3.377], ["Al", 1.504, 14.408, 3.398], ["Os", 6.054, 12.317, 3.563], ["Os", 2.996, 12.296, 3.587], ["Os", 0.03, 12.302, 3.62], ["Al", 4.547, 10.19, 3.744], ["Al", 1.464, 10.163, 3.785], ["Al", -1.449, 10.175, 3.804], ["Os", -0.029, 8.072, 4.225], ["Os", 5.989, 8.101, 4.241], ["Os", 3.005, 8.117, 4.262], ["Al", 7.44, 6.011, 4.501], ["Al", 1.483, 6.034, 4.595], ["Al", 4.46, 6.03, 4.609], ["Os", 5.956, 3.907, 4.74], ["Os", -0.031, 3.933, 4.792], ["Os", 2.953, 3.876, 4.808], ["Al", 1.352, 1.804, 4.957], ["Al", 4.603, 1.784, 5.0], ["Al", 7.509, 1.779, 5.042], ["Os", 6.04, 14.679, 5.467], ["Os", 3.019, 14.686, 5.524], ["Al", 4.567, 12.608, 5.61], ["Os", 0.041, 14.766, 5.614], ["Al", -1.426, 12.62, 5.736], ["Al", 1.547, 12.608, 5.753], ["Os", 3.056, 10.454, 5.778], ["Os", 6.033, 10.484, 5.826], ["Os", 0.066, 10.465, 5.933], ["Al", 1.419, 8.358, 6.309], ["Al", -1.532, 8.44, 6.384], ["Al", 4.551, 8.364, 6.408], ["Al", 7.39, 4.209, 6.715], ["Al", 4.422, 4.233, 6.75], ["Os", -0.183, 6.362, 6.758], ["Os", 5.98, 6.308, 6.79], ["Al", 1.438, 4.351, 6.817], ["Os", 2.947, 6.434, 6.886], ["Os", 2.912, 2.003, 6.939], ["Os", 5.993, 2.138, 7.191], ["Os", 0.002, 2.143, 7.243], ["Al", 7.59, 0.035, 7.554], ["Al", -1.524, 14.936, 7.698], ["Al", 4.592, 10.715, 7.76], ["Al", -1.468, 10.774, 7.799], ["Al", 1.712, 10.685, 7.809], ["Al", 1.62, 14.921, 7.834], ["Os", 3.228, 12.823, 7.848], ["Os", 6.03, 12.873, 7.86], ["Os", 0.144, 12.811, 7.972], ["Os", 5.678, 4.564, 8.929], ["Os", 1.737, 3.09, 8.966], ["Os", 4.228, 2.453, 8.97], ["Os", 0.744, 5.82, 9.014], ["Os", 4.67, 7.349, 9.049], ["Al", 8.143, 3.752, 9.064], ["Al", 7.241, 6.781, 9.068], ["Os", -0.264, 8.895, 9.104], ["Al", 3.198, 5.243, 9.165], ["Al", 2.195, 7.943, 9.249], ["Al", 6.035, 9.452, 9.704], ["Os", 3.322, 10.227, 9.795], ["Os", -1.608, 11.717, 10.01], ["Al", 4.834, 12.318, 10.088], ["Al", 0.842, 11.069, 10.098], ["Os", -2.551, 14.426, 10.107], ["Os", 2.334, 13.178, 10.131], ["Al", -0.101, 13.762, 10.362], ["Al", 7.033, 0.108, 10.542], ["Os", 4.592, 0.751, 10.637], ["Os", -0.278, 2.034, 10.711], ["Al", 2.15, 1.435, 10.789], ["Al", 6.205, 2.875, 10.896], ["Os", 7.606, 5.046, 11.096], ["Os", 3.636, 3.649, 11.118], ["Al", 1.1, 4.307, 11.171], ["Al", 5.103, 5.776, 11.202], ["Al", 0.119, 7.132, 11.268], ["Os", 2.594, 6.409, 11.355], ["Os", 6.615, 7.785, 11.445], ["Al", 4.122, 8.471, 11.564], ["Os", 1.598, 9.183, 11.7], ["Al", -0.921, 9.848, 11.742], ["Os", 5.541, 10.632, 11.916], ["Al", 2.973, 11.376, 12.067], ["Al", -2.042, 12.81, 12.264], ["Os", 0.442, 12.046, 12.287], ["Os", 4.48, 13.418, 12.37], ["Al", 2.027, 14.096, 12.627], ["Os", -0.445, 14.816, 12.648], ["Al", 0.045, 0.493, 12.722], ["Os", 6.558, 1.231, 12.797], ["Al", 4.068, 1.91, 12.974], ["Al", 8.092, 3.311, 12.999], ["Os", 1.584, 2.614, 13.021], ["Os", 5.572, 4.025, 13.149], ["Os", 0.547, 5.454, 13.35], ["Al", 3.039, 4.754, 13.364], ["Al", 7.057, 6.117, 13.409], ["Os", 4.572, 6.819, 13.524], ["Al", 2.076, 7.513, 13.643], ["Os", -0.419, 8.192, 13.675], ["Al", 6.076, 8.89, 13.769], ["Os", 3.567, 9.608, 13.899], ["Al", 1.071, 10.261, 14.041], ["Os", -1.442, 11.004, 14.067], ["Al", 5.038, 11.718, 14.229], ["Os", 2.534, 12.391, 14.393], ["Al", 0.027, 13.153, 14.562], ["Os", -2.473, 13.823, 14.59], ["Al", 4.028, 14.534, 14.695], ["Os", 4.537, 0.239, 14.865], ["Al", 2.033, 0.93, 14.95], ["Os", 8.537, 1.647, 14.984], ["Al", 6.035, 2.323, 15.102], ["Os", 3.543, 3.026, 15.228], ["Al", 1.053, 3.73, 15.274], ["Os", 7.544, 4.398, 15.319], ["Al", 5.044, 5.115, 15.463]], "upper_crystal": {"fills_the_heights_above_A": 15.513, "vectors_A": [[-8.9927, 0.0, 0.0], [2.9976, -14.9879, 0.0], [3.9968, 1.3989, 0.1998]], "atoms_A": [["Al", 5.044, 5.115, 15.463], ["Os", 2.546, 5.815, 15.563]]}}, "notes_on_the_results": {"doubts": ["In PBEsol and PBEsol+SOC: a crystal's potential in the slab strays from its bulk's by over 0.15 eV somewhere, so the slab may be too short."]}, "run_times": ["r²SCAN relaxation of the bulk, in our DFT code (2 atoms): 8 s on one H100.", "search for the boundary's low forms, on the learned potentials NEP89, PET-MAD-XS and PET-MAD, 5 runs: 7,613 to 7,641 s each on 32 vCPUs (AMD EPYC, Intel Xeon).", "anneals by molecular dynamics, and relaxations with a learned potential, and not DFT, 3 runs (302 to 316 atoms): 577 to 674 s each on one shared H100.", "r²SCAN relaxation of a form of the boundary, in our DFT code, 18 runs (302 to 318 atoms): 18 to 46 s each on one H100.", "r²SCAN single points of the grains' perfect crystals, in our DFT code, 2 runs (2 atoms): 7 to 13 s each on one H100.", "r²SCAN single point of the bicrystal, in our DFT code, 2 runs (302 to 304 atoms): 122 to 123 s each on one H100.", "PBEsol relaxation of the bulk, in our DFT code (2 atoms): 8 s on 16 vCPUs (Intel Xeon).", "PBEsol single point of the bicrystal, in our DFT code (302 atoms): 55 s on one H100.", "PBEsol single points of the grains' perfect crystals, in our DFT code (2 atoms): 12 s on one H100.", "RPBE relaxation of the bulk, in our DFT code (2 atoms): 9 s on 16 vCPUs (Intel Xeon).", "RPBE single point of the bicrystal, in our DFT code (302 atoms): 75 s on one H100.", "RPBE single points of the grains' perfect crystals, in our DFT code (2 atoms): 27 s on one H100.", "r²SCAN transmission in our DFT code, 2 runs (453 to 454 atoms): 806 to 920 s each on one H100.", "PBEsol transmission in our DFT code (453 atoms): 275 s on one H100.", "LAK transmission in our DFT code (453 atoms): 914 s on one H100.", "PBEsol+SOC transmission in our DFT code (453 atoms): 2,852 s on one H100."]}